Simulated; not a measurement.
{"formula": "Cs3In2Cl7", "space_group": "I4/mmm", "property": "optical response and colour of a metal", "method": {"name": "r²SCAN+rVV10", "program": "dft", "known_error": "In our tests on 21 metals, its reflectance near 633 nm missed the measured one by 4 percentage points in the median, but by 19 to 28 in copper, TiN and AuAl₂, and in an earlier test by 38 in VN."}, "notes": ["The spectrum is that of independent particles, without local fields or spin–orbit coupling. The free electrons' damping isn't calculated, but taken as 0.1 eV. The transitions between bands are smeared by 0.1 eV, and their lifetimes, which would smooth peaks and dips, are left out.", "A reflectance is a flat surface's at normal incidence, and the colour is that of its mirror reflection in daylight. They and ε are means over polarisations. The film is free-standing and has that mean ε, and the sunlight is AM1.5G. The sphere is far smaller than the wavelength, and a value for a range is a mean over photon energy. The dip is the lowest clear local minimum from 390 to 750 nm, and its place is only rough.", "The lowest plasmon is taken as the first energy at which ε₁ rises through zero with an ε₂ under 2, or under 5 if that zero is sharp. The strongest peak of energy loss can lie far higher."], "caution": "Some of these results are doubtful; see the notes after them.", "structure": {"cell": {"a": 5.342, "c": 27.892}, "sites": [["Cs", "2a", 0, 0, 0], ["Cs", "4e", 0, 0, 0.1822], ["In", "4e", 0, 0, 0.4016], ["Cl", "2b", 0, 0, 0.5], ["Cl", "4e", 0, 0, 0.3046], ["Cl", "8g", 0, 0.5, 0.096]], "relaxed_in": "r²SCAN+rVV10", "starting_structure": "a calculated one from the Alexandria database"}, "values": {"unscreened_plasma_energy_of_free_electrons_eV": 2.36, "least_unscreened_plasma_energy_over_polarisations_eV": 0.02, "polarisation_of_plasmon_and_onset": "across c", "lowest_plasmon_eV": 1.61, "interband_onset_eV": 3.91, "width_of_clear_window_above_plasmon_eV": 2.3, "reflectance_percent": {"450 nm": 6, "550 nm": 3, "633 nm": 2, "650 nm": 2}, "permittivity_at_633_nm": {"ε1": 1.6, "ε2": 0.07}, "dip_in_reflectance": {"wavelength_nm": 650, "reflectance_percent": 2}, "interband_ε2": {"0.5 eV": 0.32, "0.75 eV": 10, "1 eV": 0.03, "1.25 eV": 0.0, "1.5 eV": 0.0, "2 eV": 0.0, "3 eV": 0.0, "5 eV": 1.4}, "colour_CIELAB": {"L*": 21, "a*": -2, "b*": -13, "C*": 13}, "sunlight_absorbed_by_an_opaque_piece_percent": 67, "daylight_through_a_10_nm_film_percent": 99, "width_of_hyperbolic_range_eV": 0.35, "absorption_of_a_small_sphere_in_water_um2_per_um3": {"400 to 700 nm": 0.42, "700 to 1350 nm": 26}, "mean_interband_ε2_from_800_to_2500_nm": 2.1}, "ground_state": {"method": "r²SCAN+rVV10", "program": "dft", "energy_above_hull_meV_per_atom": 72, "magnetic_order": "none"}, "notes_on_the_results": {"notes": ["The free electrons' plasma energy is 2.36 eV (2.9 across c and 0.0 along c). The plasmon is given for light polarised across c, where the crystal conducts best. With the transitions between bands, the lowest plasmon lies at 1.61 eV, where that polarisation's ε₁ rises through zero and ε₂, with the free electrons' part, is 0.20. By axis, the lowest plasmons are: 1.61 eV across c and 1.21 eV along c.", "Up to 8 eV, the mean ε₂ of the transitions between bands has local peaks of 11 at 0.7 eV and 1.9 at 5.4 eV. For light polarised across c, the ε₂ of the transitions between bands first reaches 1 at 3.91 eV. It stays under 1 from the plasmon up to 3.91 eV, which is a clear window of 2.30 eV.", "At 633 nm, depending on the polarisation, it reflects 0% across c and 5% along c, a contrast of 5 points.", "Between 0.5 and 5 eV, a small sphere of it in water absorbs with its most prominent peak at 1.02 eV, where its cross-section for each volume is 144 μm² per μm³ and ε is −3.4 + 0.05i for the polarisation that absorbs most. The sphere's plasmon needs ε₁ near −3.5 and a small ε₂.", "From 0.3 eV, the lowest energy that is looked at, to 0.65 eV the crystal is hyperbolic: ε₁ is negative for one polarisation and positive for another, and in both larger in size than ε₂. The loss matters least at 0.55 eV, where ε is −24 + 4.9i across c and 21 + 3.8i along c. Its upper end is set by the positive ε₁, and just beyond it ε is 21 + 24i along c. The next widest such range is from 1.22 to 1.56 eV.", "Along the direction that has next to no free electrons, ε₁ is negative near 0.9 eV, just above a strong transition between bands. Local fields would move that resonance up, and its lifetime, which the smearing here gives no far tail, would weaken it. So a contrast, a colour or a hyperbolic range that rests on it is unreliable.", "The remaining notes are on the crystal's structure and ground state.", "In our runs, under 1% of the halogen-rich crystals that began from a measured structure were metals without moments. So the real crystal may distort, split its valences or take moments, and have a gap, though HSE06 seldom opened one in such a metal's own structure."]}, "run_times": {"this_property": ["r²SCAN+rVV10 single point with independent-particle optics (12 atoms, 144 k-points, 158 bands, k·p interpolation between the k-points): 1.7 min on 4 vCPUs (Intel Xeon)."]}}